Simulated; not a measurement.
{"formula": "K2ThI2Br4", "space_group": "I4/mmm", "property": "refractive index and optical absorption", "method": {"name": "r²SCAN+rVV10 by independent particles, moved to HSE06's gap, without excitons, local fields, phonons or spin–orbit coupling", "program": "dft", "known_error": "In our tests on 54 crystals with direct gaps over 1.2 eV, it missed the refractive index measured below the gap by 3% on average, while Abbe numbers were about a quarter too high, and absorption near the edge was often only half the measured."}, "notes": ["If p, d or f levels of I form a band edge, spin–orbit coupling mixes them, which can brighten a weak or forbidden transition, though not one that parity forbids.", "The onsets rest on HSE06's gap, which is too narrow in such halides, and leave out excitons, which lower a real edge and so take back part of that error. In our tests on five, that gap lay from 1.5 eV under the measured edge of absorption to 0.3 above it.", "The remaining notes are on the crystal's structure and ground state.", "The gap of a halide in r²SCAN+rVV10 is typically 25 to 35% too narrow, by our tests.", "With spin–orbit coupling a gap in r²SCAN+rVV10 is usually too narrow, so it needn't be nearer the real one than the gap without."], "caution": "Some of these results are doubtful; see the notes after them.", "structure": {"cell": {"a": 7.703, "c": 11.914}, "sites": [["K", "4d", 0, 0.5, 0.25], ["Th", "2a", 0, 0, 0], ["I", "4e", 0, 0, 0.2593], ["Br", "8h", 0.2574, 0.2574, 0]], "relaxed_in": "r²SCAN+rVV10", "starting_structure": "a calculated one from the Alexandria database"}, "values": {"refractive_index_at_long_wavelengths": 1.85, "electronic_permittivity": 3.44, "refractive_index_at_589_nm": 1.91, "refractive_index_at_589_nm_by_polarisation": {"across c": 1.89, "along c": 1.93}, "birefringence_at_long_wavelengths": 0.032, "birefringence_at_589_nm": 0.041, "abbe_number": 23, "onset_of_direct_absorption_at_1_per_μm_eV": 4.86, "onset_above_band_gap_eV": 0.25, "onset_of_direct_absorption_at_10_per_μm_eV": 4.95, "direct_absorption_at_589_nm_per_μm": 0, "efficiency_of_an_ideal_solar_cell_0.5_μm_thick_by_direct_absorption_percent": 0.0}, "ground_state": {"method": "r²SCAN+rVV10", "program": "dft", "energy_above_hull_meV_per_atom": 55, "magnetic_order": "none"}, "notes_on_the_results": {"notes": ["Every transition is moved up by 0.61 eV, which makes the least direct gap 4.61 eV, as in HSE06. That is also its band gap.", "The transition across r²SCAN+rVV10's least direct gap, at Γ, is weak: its Kane energy 2|p|²/m is 0.02 eV, as a mean over polarisations (0.03 across c and 0.00 along c). That is summed over the 2 transitions within about 0.03 eV of the lowest. The first transition at that point whose mean Kane energy is 1 eV or more lies 0.29 eV higher.", "The polarisations' onsets lie close together: their spread, from where one reaches 1 per μm to where all do, is 0.03 eV.", "Up to 12 eV, the mean ε₂, smoothed by 0.1 eV, has peaks of 4.6 at 5.4 eV and 5.2 at 7.7 eV.", "Spin–orbit coupling, which is left out, narrows the least direct gap by 0.27 eV, and may move the onsets by as much."]}, "run_times": {"this_property": ["HSE06 single point with band energies (9 atoms, 16 k-points, bands at 2 k-points): 18 s on 16 vCPUs (Intel Xeon).", "r²SCAN+rVV10 single point with independent-particle optics (9 atoms, 75 k-points, 118 bands, k·p interpolation between the k-points): 78 s on 4 vCPUs (Intel Xeon).", "r²SCAN+rVV10 single point with independent-particle optics (9 atoms, 75 k-points, 1 k-point for the optics, 40 empty bands): 35 s on 4 vCPUs (Intel Xeon).", "Together these used 12 vCPU-minutes."]}}